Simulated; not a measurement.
{"formula": "ZrNi2Au", "space_group": "I-4m2", "property": "orbital make-up of the electronic states", "method": {"name": "r²SCAN, with Löwdin's projections of the states", "program": "our DFT code", "known_error": "In our tests on 61 crystals, our DFT code and VASP agreed within 0.05 eV on a centre and 1 point on a share nine times in ten, but another choice of orbitals often changes a share by 10 to 60% of itself, and typically moves a centre by 0.1 eV, or by 0.3 for an early metal's d and 0.7 for a metal's p."}, "notes": ["Our DFT code projects the states on free atoms' orbitals, made orthogonal by Löwdin's method, and our own script averages over energy, so counts and shares are approximate.", "A shell's centre is the mean energy of the middle 80% of its filled states, over all its element's atoms, and its marks are the means around their 10% and 90% points. Its count includes its share of the bonds, so a formally empty shell has one too.", "Energies are from the Fermi level, and states are counted down to −12 eV, or −17 for Zr 4d. A shell may have gaps between its marks, so its centre is a mean and needn't be a level. Weight in a distant band can pull a mark far out, and the centre too.", "Densities of states are of both spins, and are converged to about 5%, except beside narrow peaks and in dips. Those at the Fermi level are averaged over about 0.1 eV, so beside a steep edge they take in its tail.", "The rest of the states lies in shells that aren't named, such as most elements' outer s, or in no orbital, as between the atoms. Most metals' empty p shells aren't projected on, so their neighbours' counts and shares take in part of that weight.", "These states are calculated without spin–orbit coupling, which would split Au 5d."], "structure": {"cell": {"a": 3.764, "c": 8.264}, "sites": [["Zr", "2a", 0, 0, 0], ["Ni", "2b", 0, 0, 0.5], ["Ni", "2c", 0, 0.5, 0.25], ["Au", "2d", 0, 0.5, 0.75]], "relaxed_in": "r²SCAN", "starting_structure": "a calculated one from the Alexandria database"}, "values": {"filled_shells": {"Zr 4d": {"electrons_per_atom": 3.2, "centre_eV": -3.12, "lower_mark_eV": -6.3, "upper_mark_eV": -0.9}, "Ni 3d": {"electrons_per_atom": 8.9, "centre_eV": -1.85, "lower_mark_eV": -3.2, "upper_mark_eV": -0.9}, "Au 5d": {"electrons_per_atom": 9.5, "centre_eV": -5.77, "lower_mark_eV": -6.5, "upper_mark_eV": -3.6}}, "states_at_the_fermi_level_per_eV_per_atom": 0.3, "mean_states_per_eV_per_atom_in_ranges_from_the_fermi_level": {"−1.5 to 0 eV": 1.27, "−0.3 to 0 eV": 0.3, "0 to 0.3 eV": 0.32, "0 to 1.5 eV": 0.6}, "shares_at_the_fermi_level_percent": {"Ni 3d": 36, "Zr 4d": 33, "Au 5d": 3, "the rest": 28}, "states_at_the_fermi_level_per_eV_per_atom_of_its_element": {"Zr 4d": 0.39, "Ni 3d": 0.21, "Au 5d": 0.033}}, "ground_state": {"method": "r²SCAN", "program": "our DFT code", "energy_above_hull_meV_per_atom": 79, "magnetic_order": "none"}, "notes_on_the_results": {"notes": ["Within 1.5 eV of the Fermi level the density of states, per eV and atom and averaged over about 0.1 eV, is highest (2.57) at −1.30 eV. It stays above half of that from −2.73 to −0.83 eV, which reaches beyond those 1.5 eV. Within 1.5 eV of the Fermi level it is lowest (0.28) at +0.45 eV."]}, "run_times": {"this_property": ["Our DFT code, r²SCAN single point with density of states (4 atoms, 10×10×10 k-mesh, 19×19×19 k-mesh for the density of states): 31 s on 4 vCPUs (AMD EPYC)."]}}